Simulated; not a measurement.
{"formula": "CoRh2Pt6", "space_group": "C2/m", "property": "Bader charges", "method": {"name": "r²SCAN, with Bader's analysis of the density", "program": "our DFT code", "known_error": "In our tests on over 100 crystals, our DFT code's and VASP's mean charges of an element differed by 0.01 e in the median, and by about 0.3 e at most, in perchlorates, where our DFT code's match a calculation with all the electrons."}, "notes": ["Sites are numbered by element in the order of the structure's list, and are given only where an element's atoms differ by 0.05 e or more.", "A Bader charge is not an oxidation state: in a salt it's usually smaller, and in an alloy it also counts how the atoms share the space.", "Our own script averages the atoms' charges, and gives any maximum of the density on a bond between two like atoms of a non-metal or metalloid to those atoms.", "Electrons between the atoms, as in an electride, count as an atom's unless the density has a maximum there.", "The values leave out spin–orbit coupling.", "The remaining notes are on the crystal's structure and ground state.", "r²SCAN puts the magnetic metals Cr, Fe and Co too low in energy beside many of their compounds, so one that has been made can seem unstable, most of all where that element is among its competing phases.", "The magnetic orders were compared without spin–orbit coupling, which is strong on Rh, and can change which is lowest.", "r²SCAN can give a metal moments that are too large, or that the real one lacks, and can choose the wrong order."], "caution": "The crystal's structure or ground state is in some doubt; see the notes after the results.", "structure": {"cell": {"a": 14.293, "b": 2.744, "c": 8.257, "beta": 125.4}, "sites": [["Co", "2a", 0, 0, 0], ["Rh", "4i", 0.3349, 0, 0.6712], ["Pt", "4i", 0.0027, 0, 0.3273], ["Pt", "4i", 0.3317, 0, 0.3342], ["Pt", "4i", 0.3391, 0, 0.9973]], "relaxed_in": "r²SCAN", "starting_structure": "a calculated one from the Alexandria database"}, "values": {"mean_charges_e": {"Co": 0.66, "Rh": 0.13, "Pt": -0.15}, "charges_of_unlike_sites_e": {"Pt1": -0.15, "Pt2": -0.13, "Pt3": -0.19}, "mean_basin_volumes_Å3": {"Co": 10.1, "Rh": 13.9, "Pt": 15.7}}, "ground_state": {"method": "r²SCAN", "program": "our DFT code", "energy_above_hull_meV_per_atom": 26, "magnetic_order": "antiferromagnetic"}, "notes_on_the_results": {"notes": ["The remaining notes are on the crystal's structure and ground state.", "The crystal lies 26 meV per atom above another structure of this formula, one built by analogy with a form of Fe₂CoPt₆, in space group Fmmm."]}, "run_times": {"this_property": ["Our DFT code, r²SCAN single point with Bader charges (18 atoms, 324 k-points, spin-polarised): 98 s on 16 vCPUs (Intel Xeon)."]}}